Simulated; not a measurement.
{"formula": "Ti3SiN", "space_group": "Cmcm", "property": "surface energy and work function", "of": {"face": "(0 0 1)", "terminations": ["TiSi, with Ti at 1.62 Å beneath it as cut", "Ti, with N at 0.39 Å beneath it as cut"]}, "method": {"name": "r²SCAN on a slab", "program": "dft", "known_error": "In our r²SCAN tests, work functions were 0.2 eV too low on average and up to 0.7 (37 faces of 16 crystals), and five elements' mean surface energies within 21% of measurement; compounds' are untested."}, "notes": ["The surface stress is rough: in our test on one face of a metal, it went from 0.8 to 1.9 N/m with the mesh and the thickness.", "The cut breaks 30.9 Ti–Ti (2.93 to 3.24 Å), 18.5 Ti–Si (2.59 to 2.68 Å) and 6.2 Ti–N (2.08 Å) bonds per nm², for the two new faces together.", "The slab's two sides differ, so its energy and stress are their means, and any pair of numbers is in the order of the terminations.", "The slab is bare and stoichiometric. A learned potential (PET-OMat) chose its cut and starting positions, from which r²SCAN relaxed it, with its middle held. A reconstruction may have been missed, and no other thickness was tried."], "structure": {"cell": {"a": 3.123, "b": 10.369, "c": 8.037}, "sites": [["Ti", "4c", 0, 0.0503, 0.25], ["Ti", "8f", 0, 0.37, 0.0483], ["Si", "4c", 0, 0.7458, 0.25], ["N", "4a", 0, 0, 0]], "relaxed_in": "r²SCAN", "starting_structure": "a calculated one, made by putting other elements into a structure from the Materials Project or the Crystallography Open Database and relaxing it with the learned potential PET-OMat", "slab": {"atoms": 20, "thickness_A": 16.1, "surface_cell": {"a": 3.12, "b": 5.41, "gamma": 73.2}}}, "values": {"mean_surface_energy_J_per_m2": 2.45, "work_function_eV": [4.05, 3.56], "mean_tensile_surface_stress_averaged_over_directions_N_per_m": 3.1, "outer_atoms_move_out_from_slab_middle_A": [{"Ti": -0.1, "Si": 0.07}, {"Ti": -0.12}]}, "ground_state": {"method": "r²SCAN", "program": "dft", "energy_above_hull_meV_per_atom": 0, "magnetic_order": "none"}, "run_times": {"this_property": ["The learned potential PET-OMat, first guess at the structure, which DFT may not use (10 atoms): 6 s on 4 vCPUs (AMD EPYC).", "The learned potential PET-OMat, screening and relaxations of candidate slabs, 3 runs (at most 112 atoms): from 28 s (1 face) to 4.5 min (14 faces) on 16 vCPUs (AMD EPYC), summing to 6.1 min.", "r²SCAN relaxation in a fixed cell (50 atoms, 30 k-points, cell with vacuum, 5 steps): 4 s on one H100 GPU.", "r²SCAN single point (50 atoms, 56 k-points, cell with vacuum): 45 s on 16 vCPUs (AMD EPYC).", "r²SCAN single point, 2 runs (10 atoms): 43 s (1,568 k-points) and 46 s (1,620 k-points) on 4 vCPUs (Intel Xeon 6975P-C).", "r²SCAN relaxation in a fixed cell, 3 runs (cell with vacuum, 5 steps): from 32 s (30 atoms, 60 k-points) to 1.9 min (60 atoms, 30 k-points) on 16 vCPUs (Intel Xeon), summing to 3.8 min.", "r²SCAN single point, 5 runs: from 12 s (10 atoms, 1,638 k-points) to 66 s (60 atoms, 63 k-points, cell with vacuum) on 16 vCPUs, summing to 3.3 min.", "Together these used 3.8 vCPU-hours and 4 s of an H100.", "These runs were for 4 cuts of its faces together."]}}